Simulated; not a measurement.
{"formula": "Pd2Pt3Cu", "space_group": "P-3m1", "property": "magnetic ground state among collinear orders", "method": {"name": "r²SCAN", "program": "dft", "known_error": "On metals with no moment on V to Ni or in an f shell in our tests, it told rightly whether a magnet has a net moment or is an antiferromagnet in 4 of 7, gave moments to 7 of 18 that have no magnetic order, and made weak magnets' moments several times too large. Its competing phases and elements may have used any of our builds. Put on one zero, their energies agreed within 0.13 meV per atom in nine of ten, but about one magnetic run in fifty ended in another state."}, "notes": ["The moments are spins alone, and a site's is that within a sphere whose radius is about 0.4 of its atom's shortest bond.", "A label such as Pt1 counts that element's sites, in the structure's order.", "The values with spin–orbit coupling rest on a further run, with no atom moved and the spins started along c. All the others leave it out."], "caution": "Some of these results are doubtful; see the notes after them.", "values": {"magnetic_order": "ferromagnetic", "kind_of_order_is_decided_in_this_method": false, "net_moment_μB_per_formula_unit": 1.07, "magnetisation_T": 0.14, "site_moments_μB": {"Pd": 0.31, "Pt1": 0.24, "Pt2": 0.11, "Cu": 0.05}, "spin_polarisation_at_fermi_level_percent": -25, "with_spin_orbit": {"sizes_of_spin_moments_μB": {"Pd": 0.0, "Pt": 0.0}, "net_spin_moment_μB_per_formula_unit": 0.0}, "without_it_on_the_same_k_points": {"sizes_of_spin_moments_μB": {"Pd": 0.36, "Pt": {"from": 0.14, "to": 0.31}}, "net_spin_moment_μB_per_formula_unit": 1.32}, "list_of_orders": [{"order": "parallel spins", "energy_meV_per_magnetic_atom": 0}, {"order": "spins opposed in all of the Pd–Pd pairs at 8.98 Å (0.2 μB on Pd and 0.1 μB on Pt)", "energy_meV_per_magnetic_atom": 0.5}, {"order": "no moments", "energy_meV_per_magnetic_atom": 1.9}]}, "structure": {"cell": {"a": 2.742, "c": 13.458}, "sites": [["Pd", "2d", "1/3", "2/3", 0.1713], ["Pt", "1a", 0, 0, 0], ["Pt", "2d", "1/3", "2/3", 0.6557], ["Cu", "1b", 0, 0, 0.5]], "relaxed_in": "r²SCAN", "starting_structure": "a calculated one from the Open Quantum Materials Database"}, "ground_state": {"method": "r²SCAN", "program": "dft", "energy_above_hull_meV_per_atom": 13}, "notes_on_the_results": {"notes": ["By their coarse meshes of k-points, the list's energies can be several meV off.", "The polarisation is averaged over about 0.1 eV, and is negative since it favours the minority spin.", "The magnetic order is undecided, since the lowest states are too close to rank with confidence. One of them has no moments, and the values are for another. DFT often gives a metal weak moments that the real one lacks, so this one's may not be real.", "This is the lowest state found from ten collinear starts. The list's distances and energies, per magnetic atom, are from rougher runs with fewer k-points, on the structure relaxed from parallel spins. With the two compared states relaxed and with the full k-points, the best other state, which has no moments, lies 0.1 meV per magnetic atom higher. The atoms that count as magnetic here are all of the Pd and 1/3 of the Pt.", "Its states at the Fermi level have no value with spin–orbit coupling, since the ground state and the further runs with it and without it don't all have the same net moment, which may or may not be the coupling's doing.", "The moments vanish in a run with spin–orbit coupling, so the magnetic order that is given may exist only without it."]}}